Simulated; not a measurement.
{"formula": "RhPd7Pt4", "space_group": "P-3m1", "property": "orbital make-up of the electronic states", "method": {"name": "r²SCAN, with Löwdin's projections of the states", "program": "our DFT code", "known_error": "In our tests on 61 crystals, our DFT code and VASP agreed within 0.05 eV on a centre and 1 point on a share nine times in ten, but another choice of orbitals often changes a share by 10 to 60% of itself, and typically moves a centre by 0.1 eV, or by 0.3 for an early metal's d and 0.7 for a metal's p."}, "notes": ["Our DFT code projects the states on free atoms' orbitals, made orthogonal by Löwdin's method, and our own script averages over energy, so counts and shares are approximate.", "A shell's centre is the mean energy of the middle 80% of its filled states, over all its element's atoms, and its marks are the means around their 10% and 90% points. Its count includes its share of the bonds, so a formally empty shell has one too.", "Energies are from the Fermi level, and states are counted down to −12 eV. A shell may have gaps between its marks, so its centre is a mean and needn't be a level. Weight in a distant band can pull a mark far out, and the centre too.", "Densities of states are of both spins, and are converged to about 5%, except beside narrow peaks and in dips. Those at the Fermi level are averaged over about 0.1 eV, so beside a steep edge they take in its tail.", "The rest of the states lies in shells that aren't named, such as most elements' outer s, or in no orbital, as between the atoms. Most metals' empty p shells aren't projected on, so their neighbours' counts and shares take in part of that weight.", "These states are calculated without spin–orbit coupling, which would split Pt 5d.", "The remaining notes are on the crystal's structure and ground state.", "A non-collinear magnetic order, of which none was calculated, may be lower.", "The magnetic orders were compared without spin–orbit coupling, which is strong on Rh, and can change which is lowest.", "r²SCAN can give a metal moments that are too large, or that the real one lacks, and can choose the wrong order."], "caution": "The crystal's structure or ground state is in some doubt; see the notes after the results.", "values": {"filled_shells": {"Rh 4d": {"electrons_per_atom": 8.1, "centre_eV": -2.67, "lower_mark_eV": -5.0, "upper_mark_eV": -0.5}, "Pd 4d": {"electrons_per_atom": 9.2, "centre_eV": -2.71, "lower_mark_eV": -5.0, "upper_mark_eV": -0.5}, "Pt 5d": {"electrons_per_atom": 8.9, "centre_eV": -3.25, "lower_mark_eV": -5.7, "upper_mark_eV": -0.6}}, "states_at_the_fermi_level_per_eV_per_atom": 1.57, "mean_states_per_eV_per_atom_in_ranges_from_the_fermi_level": {"−1.5 to 0 eV": 1.58, "−0.3 to 0 eV": 1.67, "0 to 0.3 eV": 1.18, "0 to 1.5 eV": 0.55}, "shares_at_the_fermi_level_percent": {"Pd 4d": 56, "Pt 5d": 30, "Rh 4d": 9, "the rest": 5}, "states_at_the_fermi_level_per_eV_per_atom_of_its_element": {"Rh 4d": 1.68, "Pd 4d": 1.51, "Pt 5d": 1.43}}, "structure": {"cell": {"a": 2.755, "c": 27.332}, "sites": [["Rh", "1a", 0, 0, 0], ["Pd", "1b", 0, 0, 0.5], ["Pd", "2c", 0, 0, 0.2496], ["Pd", "2d", "1/3", "2/3", 0.0807], ["Pd", "2d", "1/3", "2/3", 0.3323], ["Pt", "2d", "1/3", "2/3", 0.5837], ["Pt", "2d", "1/3", "2/3", 0.8347]], "relaxed_in": "r²SCAN", "starting_structure": "a calculated one from the Alexandria database"}, "ground_state": {"method": "r²SCAN", "program": "our DFT code", "energy_above_hull_meV_per_atom": 19, "magnetic_order": "ferromagnetic", "kind_of_order_is_decided_in_this_method": false}, "notes_on_the_results": {"notes": ["Within 1.5 eV of the Fermi level the density of states, per eV and atom and averaged over about 0.1 eV, is highest (1.85) at −0.35 eV. Within 1.5 eV of the Fermi level it is lowest (0.25) at the upper end of that range.", "The remaining notes are on the crystal's structure and ground state.", "The magnetic order is undecided, since the lowest states are too close to rank with confidence."]}, "run_times": {"this_property": ["Our DFT code, r²SCAN single point with density of states (12 atoms, 675 k-points, 2,187-point k-mesh for the density of states, spin-polarised): 86 s on 16 vCPUs (AMD EPYC)."]}}